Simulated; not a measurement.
{"formula": "YGe", "space_group": "Cmcm", "property": "Bader charges", "method": {"name": "r²SCAN, with Bader's analysis of the density", "program": "our DFT code", "known_error": "In our tests on over 100 crystals, our DFT code's and VASP's mean charges of an element differed by 0.01 e in the median, and by about 0.3 e at most, in perchlorates, where our DFT code's match a calculation with all the electrons."}, "notes": ["A Bader charge is not an oxidation state: in a salt it's usually smaller, and in an alloy it also counts how the atoms share the space.", "Our own script averages the atoms' charges, and gives any maximum of the density on a bond between two like atoms of a non-metal or metalloid to those atoms.", "Electrons between the atoms, as in an electride, count as an atom's unless the density has a maximum there.", "The remaining notes are on the crystal's structure and ground state.", "A crystal with this formula and space group has been made, but this one began from another, predicted structure, and needn't have the same arrangement of atoms."], "caution": "The crystal's structure or ground state is in some doubt; see the notes after the results.", "values": {"mean_charges_e": {"Y": 1.51, "Ge": -1.51}, "mean_basin_volumes_Å3": {"Y": 17.4, "Ge": 28.3}}, "structure": {"cell": {"a": 4.314, "b": 13.108, "c": 6.464}, "sites": [["Y", "4c", 0, 0.0469, 0.25], ["Y", "4c", 0, 0.7769, 0.25], ["Ge", "8f", 0, 0.3975, 0.0471]], "relaxed_in": "r²SCAN", "starting_structure": "a calculated one from the Alexandria database"}, "ground_state": {"method": "r²SCAN", "program": "our DFT code", "energy_above_hull_meV_per_atom": 28, "magnetic_order": "ferromagnetic", "kind_of_order_is_decided_in_this_method": false}, "notes_on_the_results": {"notes": ["The remaining notes are on the crystal's structure and ground state.", "The crystal lies 28 meV per atom above another structure of this formula, one from the Materials Project in space group Cmcm too but with its atoms arranged differently.", "DFT often gives a metal weak moments that the real one lacks, so this one's may not be real."]}, "run_times": {"this_property": ["Our DFT code, r²SCAN single point with Bader charges (8 atoms, 480 k-points, spin-polarised): 30 s on 16 vCPUs (AMD EPYC)."]}}